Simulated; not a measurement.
{"formula": "MgZnSn2", "space_group": "P4/mmm", "property": "Bader charges", "method": {"name": "r²SCAN, with Bader's analysis of the density", "program": "our DFT code", "known_error": "In our tests on over 100 crystals, our DFT code's and VASP's mean charges of an element differed by 0.01 e in the median, and by about 0.3 e at most, in perchlorates, where our DFT code's match a calculation with all the electrons."}, "notes": ["A Bader charge is not an oxidation state: in a salt it's usually smaller, and in an alloy it also counts how the atoms share the space.", "Our own script averages the atoms' charges, and gives any maximum of the density on a bond between two like atoms of a non-metal or metalloid to those atoms.", "Electrons between the atoms, as in an electride, count as an atom's unless the density has a maximum there.", "The values leave out spin–orbit coupling.", "The remaining notes are on the crystal's structure and ground state.", "r²SCAN puts grey tin, the reference for Sn, about 0.1 eV per atom too far below white tin, the metal (against the real difference in Mehl et al., arXiv:2010.07168). So a metal's formation energy can be about 0.1 eV too high for each Sn atom, as our fit to measured intermetallics also finds, with a wide scatter. That changes its energy above the hull only where elemental Sn is a competing phase."], "values": {"mean_charges_e": {"Mg": 1.53, "Zn": -0.15, "Sn": -0.69}, "mean_basin_volumes_Å3": {"Mg": 7.3, "Zn": 19.8, "Sn": 30.8}}, "structure": {"cell": {"a": 4.597, "c": 4.198}, "sites": [["Mg", "1a", 0, 0, 0], ["Zn", "1c", 0.5, 0.5, 0], ["Sn", "2e", 0, 0.5, 0.5]], "relaxed_in": "r²SCAN", "starting_structure": "a calculated one from the Alexandria database"}, "ground_state": {"method": "r²SCAN", "program": "our DFT code", "energy_above_hull_meV_per_atom": 199, "magnetic_order": "none"}, "run_times": {"this_property": ["Our DFT code, r²SCAN single point with Bader charges (4 atoms, 2,200 k-points): 27 s on 4 vCPUs (Intel Xeon)."]}}